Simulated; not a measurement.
{"formula": "Ba4Zn2Al3", "space_group": "C2/m", "property": "magnetic moments under pressure", "method": {"name": "r²SCAN, from cells of slightly less and more volume with the shape and atoms relaxed, at 0 K", "program": "dft", "known_error": "In our tests of r²SCAN on three strongly magnetic metals, the net moment's fall with pressure was within 12% of the measured one in two of them, but three times too small in YFe₂, and in 29 crystals whose d ln m/d ln V was 1 or more, another meta-GGA found no magnetic order in half, and typically differed by a factor of two in the rest."}, "caution": "Some of these results are doubtful; see the notes after them.", "values": {"log_moment_slope_with_log_volume": null, "hydrostatic_bulk_modulus_GPa": 23.5}, "structure": {"cell": {"a": 17.439, "b": 4.34, "c": 8.005, "beta": 106.06}, "sites": [["Ba", "4i", 0.2418, 0, 0.1975], ["Ba", "4i", 0.4208, 0, 0.6069], ["Zn", "4i", 0.4137, 0, 0.0413], ["Al", "2a", 0, 0, 0], ["Al", "4i", 0.088, 0, 0.7726]], "relaxed_in": "r²SCAN", "starting_structure": "a calculated one from the Alexandria database"}, "ground_state": {"method": "r²SCAN", "program": "dft", "energy_above_hull_meV_per_atom": 50, "magnetic_order": "antiferromagnetic"}, "notes_on_the_results": {"notes": ["With 2% less and more volume (steps of 0.02 in ln V), and the shape and atoms relaxed, in the same magnetic order, the pressure changes by +0.49 and −0.45 GPa, which is a bulk modulus of 23.5 GPa. Each 1% of volume changes a by 0.43%, b by 0.21% and c by 0.37%, and the angles too.", "The integral of the spin density's size, which is 0.12 μB per atom, changes by −2.17% when squeezed and by +7.36% when stretched. Those make no single slope, as where the spin state changes. The squeezed side alone gives a d ln m/d ln V of 1.09 and the stretched side 3.68, and neither counts as a result.", "The remaining notes are on the crystal's structure and ground state.", "Only some starts reach its moments, and DFT often gives such a metal moments that the real one lacks, so this one's may not be real."]}, "run_times": {"this_property": ["r²SCAN relaxation in a fixed cell, 7 runs (18 atoms, 180 k-points, spin-polarised): from 7.1 min (5 steps) to 17 min (4 steps) on 16 vCPUs, summing to 78 min."]}}